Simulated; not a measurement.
{"formula": "IrS2", "space_group": "P-1", "property": "Mössbauer parameters", "of": {"nucleus": "193Ir"}, "method": {"name": "r²SCAN+rVV10", "program": "dft", "known_error": "These runs use's own PAW data, which differ from the ground state's."}, "notes": ["Spin–orbit coupling is left out, which can move the gradients at and beside Ir. In our tests it moved some heavy elements' by next to nothing, and Bi's in Bi₂Se₃ by over half.", "The remaining notes are on the crystal's structure and ground state.", "The ground state's two gaps alone don't show whether spin–orbit coupling has inverted the bands."], "caution": "The crystal's structure or ground state is in some doubt; see the notes after the results.", "structure": {"cell": {"a": 3.57, "b": 5.738, "c": 6.081, "alpha": 116.24, "beta": 102.2, "gamma": 96.04}, "sites": [["Ir", "2i", 0.1916, 0.2172, 0.4877], ["S", "2i", 0.1694, 0.4821, 0.2775], ["S", "2i", 0.4321, 0.0477, 0.7631]], "relaxed_in": "r²SCAN+rVV10", "starting_structure": "a calculated one from the Open Quantum Materials Database"}, "values": {"sites": {"Ir": {"isomer_shift_mm_per_s": -0.17, "quadrupole_splitting_mm_per_s": -3.64, "Vzz_1e21_V_per_m2": -23.3, "asymmetry": 0.29, "Vzz_axis": "towards a neighbouring S"}}}, "ground_state": {"method": "r²SCAN+rVV10", "program": "dft", "energy_above_hull_meV_per_atom": 111, "magnetic_order": "none"}, "notes_on_the_results": {"notes": ["The parameters are for atoms at rest. Velocities are for the γ ray of 73 keV. The splitting has the sign of eQVzz, for the ground level's tabulated quadrupole moment Q of +751 mb (Stone, IAEA, INDC(NDS)-0833, 2021).", "By Löwdin's projections in the DFT code, Ir's d orbitals hold 7.72 electrons, and dxy + dx²−y² − (dxz + dyz)/2 − dz² is −0.24, with z along the axis of Vzz. These counts move charge from anions to cations, so they compare only between sites with like neighbours, and to about 0.03 electron. A positive imbalance makes Vzz more positive, but uneven p orbitals, which aren't counted, often outweigh it.", "The isomer shift is against Ir metal, from the density at the nucleus by a straight line that is fitted to the measured shifts of 7 sites. So few sites make the known error itself unsure, and five of them are complex ions, which we calculated in salts of our own choice.", "The remaining notes are on the crystal's structure and ground state.", "The crystal lies 111 meV per atom above another structure of this formula, a measured one (COD 1538595) in space group Pnma.", "The ground state's bands, in r²SCAN+rVV10, touch or overlap only slightly, and that functional can close a real gap."]}, "run_times": {"this_property": ["r²SCAN+rVV10 single point with electric field gradients (6 atoms, 4,186 k-points): 31 s on 16 vCPUs (Intel Xeon).", "r²SCAN+rVV10 single point with electric field gradients on a coarser k-mesh as a check (6 atoms, 1,800 k-points): 94 s on 4 vCPUs (Intel Xeon).", "r²SCAN+rVV10 single point (6 atoms, 896 k-points): 11 s on 16 vCPUs (Intel Xeon).", "Together these used 17 vCPU-minutes."]}}